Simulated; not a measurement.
{"material": "amorphous Ge₀.₉Ca₀.₁O₁.₉ on Si₃Ge", "family": "amorphous insulators on silicon, germanium and other cubic channels", "design": {"channel": "Si3Ge", "host": "Ge", "guest": "Ca", "share": 0.1, "nitrogen": 0}, "what": "band alignment of amorphous Ge₀.₉Ca₀.₁O₁.₉ and Si₃Ge(001), as the mean of 10 stacks", "method": "A stack is periodic, with two abrupt interfaces on Si₃Ge(001), and has no native oxide, interlayer, hydrogen or fixed charge. The insulator has just enough extra anions to take the electrons of the faces' cut bonds. The channel is an unstrained, ordered cell of eight atoms, and not a random alloy. The insulator was melted and quenched between the faces by the learned potential PET-MAD, with every mass set to 25 u, under restraints that keep the channel whole, its back bonds free of anions, the anions apart and the film unpolarised. Then r²SCAN relaxed it for up to about eight steps at one k-point, with the channel's inner planes held, and lined up the two sides by the potentials at their atoms. The insulator's edges are medians over 6 cells of the glass alone, which PET-MAD quenched and r²SCAN relaxed. They are from PBE0 with 1/ε∞ of exact exchange, in one snapshot of PET-MAD's zero-point and 300 K vibrations. The channel's edges are HSE06's at r²SCAN's lattice, with the valence edge raised as spin–orbit coupling raises r²SCAN's. The code is our DFT code, but for the channel's lattice and spin–orbit shift and the glass's ε∞, which are VASP's. The optical permittivity is from r²SCAN in VASP.", "check_against_measurements": {"summary": "This method failed its check, against internal photoemission from one group on 12 channels and photoemission from seven groups on silicon. Between channels, a change in the insulator's conduction edge over the channel's valence edge was 0.68 eV off (root mean square), where 0.5 was allowed and predicting no change gives 0.70. A change of insulator was 0.69 eV off for electrons, against 0.64, and 0.87 for holes, against 0.92. Without silica, both were about twice as far off as predicting no change. Against internal photoemission, the conduction edges of insulators other than silica lay 0.5 eV too low on silicon, on average, and 0.5 eV too high on germanium. Barriers for holes were 0.7 eV too high on average, and Al₂O₃'s and HfO₂'s on silicon 0.9 to 2.3 eV too high. Nine of the alloy channels weren't compared, SiGe among them. The channel's gap, which the barrier for electrons subtracts, is unchecked, as are the density, the permittivity and the bonds.", "properties": {}}, "caveats": ["The potential feels no long-range field, and it sets where the ions near the interface end up, and so the interface's dipole. Melting eight pairs again in r²SCAN moved their mean barriers by up to 0.7 eV, and the standard errors leave that out.", "A stack has a gap if r²SCAN gives it over 0.3 eV at its one k-point. The others are averaged in, and the mean is unsound if they are the majority.", "By our own rule, a cell is partly crystallised if its cations' strongest Bragg peak is over half a perfect crystal's. Glassy ones have 0.15 to 0.4 of it, and some lie between.", "The hybrid's gaps of these glasses can miss those of real films by about 2 eV either way. Silica's is 9.9 eV against a measured 8.9 (Afanas'ev and Stesmans, 2000)."], "percent_of_stacks_with_a_gap": 30.0, "channel_gap_ev": 0.915, "values": {"electron_barrier_ev": null, "hole_barrier_ev": null, "insulator_gap_ev": 6.386, "density_g_cm3": 3.6, "optical_permittivity": 2.633}, "standard_errors_of_sampling": {"electron_barrier_ev": 0.165, "hole_barrier_ev": 0.22, "insulator_gap_ev": 0.185, "density_g_cm3": 0.033, "optical_permittivity": 0.023}, "standard_deviation_between_stacks_ev": 0.494, "with_the_glass_edges_from": {"r2scan": {"electron_barrier_ev": null, "hole_barrier_ev": null}, "hse06": {"electron_barrier_ev": null, "hole_barrier_ev": null}, "dielectric_dependent_pbe0_at_rest": {"electron_barrier_ev": null, "hole_barrier_ev": null}}, "partly_crystallised_but_counted_with_the_rest": {"stacks": "0 of 10", "cells_of_the_glass": "0 of 6"}, "definitions": "The barrier for holes is the channel's valence edge less the insulator's, and that for electrons is the insulator's conduction edge less the channel's. By our own rule, the glass's valence edge passes over one filled level for every 20 anions, which in oxides usually puts it 0.2 to 0.7 eV under the highest, and with nitrogen can put it further. Its conduction edge passes over up to as many empty levels that are spread over fewer than ten atoms.", "notes_on_the_results": {"why_null": "Most of this design's stacks have no gap, so charge can cross their interfaces and pin the line-up. The mean barriers are left null, as are those of each stack with no gap."}, "run_times": ["r²SCAN and HSE06 on the channel's crystal in our DFT code (8 atoms): 120 s on 16 vCPUs (Intel Xeon).", "melt, quench and vibrations of the glass with PET-MAD, 6 runs (116 atoms): 1,270 to 2,792 s each on 4 vCPUs (AMD EPYC, Intel Xeon).", "r²SCAN relaxation of the glass in our DFT code, 6 runs (116 atoms): 188 to 1,297 s each on 16 vCPUs (AMD EPYC, Intel Xeon).", "levels of the glass in our DFT code, once with HSE06 and twice with dielectric-dependent PBE0, 6 runs (116 atoms): 676 to 1,976 s each on 16 vCPUs (AMD EPYC, Intel Xeon).", "melt and quench of the insulator on the channel with PET-MAD, 10 runs (232 atoms): 1,147 to 1,964 s each on 16 vCPUs (AMD EPYC).", "r²SCAN relaxation of the stack in our DFT code, 10 runs (232 atoms): 251 to 409 s each on 16 vCPUs (AMD EPYC, Intel Xeon)."]}